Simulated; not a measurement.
{"formula": "Bi3Te2Cl10", "space_group": "P-1", "property": "Bader charges", "method": {"name": "r²SCAN+rVV10, with Bader's analysis of the density", "program": "our DFT code", "known_error": "In our tests on over 100 crystals, our DFT code's and VASP's mean charges of an element differed by 0.01 e in the median, and by about 0.3 e at most, in perchlorates, where our DFT code's match a calculation with all the electrons."}, "notes": ["Sites are numbered by element in the order of the structure's list, and are given only where an element's atoms differ by 0.05 e or more.", "A Bader charge is not an oxidation state: in a salt it's usually smaller, and in an alloy it also counts how the atoms share the space.", "Our own script averages the atoms' charges, and gives any maximum of the density on a bond between two like atoms of a non-metal or metalloid to those atoms.", "The values leave out spin–orbit coupling."], "caution": "The crystal's structure or ground state is in some doubt; see the notes after the results.", "structure": {"cell": {"a": 7.193, "b": 8.71, "c": 13.949, "alpha": 88.36, "beta": 82.71, "gamma": 88.67}, "sites": [["Bi", "2i", 0.0561, 0.017, 0.1669], ["Bi", "2i", 0.0872, 0.488, 0.7462], ["Bi", "2i", 0.4201, 0.7386, 0.9754], ["Te", "2i", 0.3128, 0.8742, 0.4598], ["Te", "2i", 0.4119, 0.1688, 0.4266], ["Cl", "2i", 0.0333, 0.1069, 0.3461], ["Cl", "2i", 0.0835, 0.6777, 0.0575], ["Cl", "2i", 0.1749, 0.5369, 0.3515], ["Cl", "2i", 0.1884, 0.2023, 0.7254], ["Cl", "2i", 0.2202, 0.2931, 0.1476], ["Cl", "2i", 0.2598, 0.0399, 0.9745], ["Cl", "2i", 0.2859, 0.7828, 0.8029], ["Cl", "2i", 0.3204, 0.5333, 0.5952], ["Cl", "2i", 0.3627, 0.882, 0.1943], ["Cl", "2i", 0.4085, 0.455, 0.8975]], "relaxed_in": "r²SCAN+rVV10", "starting_structure": "a calculated one from the Materials Project"}, "values": {"mean_charges_e": {"Bi": 1.76, "Te": 0.39, "Cl": -0.6}, "charges_of_unlike_sites_e": {"Te1": 0.36, "Te2": 0.42, "Cl1": -0.61, "Cl2": -0.61, "Cl3": -0.56, "Cl4": -0.58, "Cl5": -0.62, "Cl6": -0.65, "Cl7": -0.63, "Cl8": -0.58, "Cl9": -0.59, "Cl10": -0.61}, "mean_basin_volumes_Å3": {"Bi": 20.5, "Te": 35.7, "Cl": 29.7}}, "ground_state": {"method": "r²SCAN+rVV10", "program": "our DFT code", "energy_above_hull_meV_per_atom": 13, "magnetic_order": "none"}, "notes_on_the_results": {"notes": ["The remaining notes are on the crystal's structure and ground state.", "Learned potentials relaxed some other structures of this formula and put them higher, and DFT didn't calculate them, so one may still be lower.", "Spin–orbit coupling narrows the gap in r²SCAN+rVV10 little, if at all. In our tests on such compounds of Pb, Bi or Po, that gap was typically 20 to 30% narrower than HSE06's, which may itself be too wide."]}, "run_times": {"this_property": ["Our DFT code, r²SCAN+rVV10 single point with Bader charges (30 atoms, 48 k-points): 31 s on 16 vCPUs (AMD EPYC)."]}}